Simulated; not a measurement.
{"formula": "CaPdPt2B", "space_group": "P4/mmm", "property": "optical response and colour of a metal", "method": {"name": "r²SCAN", "program": "dft", "known_error": "In our tests on 21 metals, its reflectance near 633 nm missed the measured one by 4 percentage points in the median, but by 19 to 28 in copper, TiN and AuAl₂, and in an earlier test by 38 in VN."}, "notes": ["The spectrum is that of independent particles, without local fields or spin–orbit coupling. The free electrons' damping isn't calculated, but taken as 0.1 eV. The transitions between bands are smeared by 0.1 eV, and their lifetimes, which would smooth peaks and dips, are left out.", "A reflectance is a flat surface's at normal incidence, and the colour is that of its mirror reflection in daylight. They and ε are means over polarisations. The film is free-standing and has that mean ε, and the sunlight is AM1.5G. The sphere is far smaller than the wavelength, and a value for a range is a mean over photon energy.", "The lowest plasmon is taken as the first energy at which ε₁ rises through zero with an ε₂ under 2, or under 5 if that zero is sharp. The strongest peak of energy loss can lie far higher. Over 8 eV ε₁ often grazes zero, so the plasmon can be many eV wide, and another zero could have counted. Its energy hasn't been tested against measurement."], "structure": {"cell": {"a": 4.196, "c": 4.455}, "sites": [["Ca", "1a", 0, 0, 0], ["Pd", "1c", 0.5, 0.5, 0], ["Pt", "2e", 0, 0.5, 0.5], ["B", "1d", 0.5, 0.5, 0.5]], "relaxed_in": "r²SCAN", "starting_structure": "a calculated one from the Alexandria database"}, "values": {"unscreened_plasma_energy_of_free_electrons_eV": 4.06, "least_unscreened_plasma_energy_over_polarisations_eV": 3.99, "polarisation_of_plasmon_and_onset": "none, as they are those of the mean ε", "lowest_plasmon_eV": 13.62, "interband_onset_eV": null, "reflectance_percent": {"450 nm": 52, "550 nm": 58, "633 nm": 51, "650 nm": 50}, "permittivity_at_633_nm": {"ε1": 6.5, "ε2": 21}, "interband_ε2": {"0.5 eV": 40, "0.75 eV": 31, "1 eV": 22, "1.25 eV": 17, "1.5 eV": 14, "2 eV": 22, "3 eV": 8.2, "5 eV": 4.7}, "colour_CIELAB": {"L*": 80, "a*": -6, "b*": 4, "C*": 7}, "sunlight_absorbed_by_an_opaque_piece_percent": 46, "daylight_through_a_10_nm_film_percent": 21, "width_of_hyperbolic_range_eV": 0.0, "absorption_of_a_small_sphere_in_water_um2_per_um3": {"400 to 700 nm": 19, "700 to 1350 nm": 6.9}, "mean_interband_ε2_from_800_to_2500_nm": 24}, "ground_state": {"method": "r²SCAN", "program": "dft", "energy_above_hull_meV_per_atom": 88, "magnetic_order": "none"}, "notes_on_the_results": {"notes": ["The free electrons' plasma energy is 4.06 eV (4.0 across c and 4.2 along c). The mean ε₁ first rises through zero at 1.31 eV, but with an ε₂ of 17 that is too damped to count as a plasmon. The lowest zero that is sharp, or has little loss, is the plasmon at 13.62 eV.", "Up to 8 eV, the mean ε₂ of the transitions between bands has local peaks of 24 at 2.1 eV and 6.1 at 6.9 eV. It is already over 1 at 0.3 eV, the lowest energy that is looked at, so no onset is given. A clear window, in which it stays under 1 just above the plasmon, is looked for only where the plasmon lies under 5 eV.", "At 633 nm, depending on the polarisation, it reflects 52% across c and 49% along c, a contrast of 3 points.", "Between 0.5 and 5 eV, a small sphere of it in water absorbs with its most prominent peak at 4.56 eV, where its cross-section for each volume is 66 μm² per μm³ and ε is −0.66 + 5.5i for the polarisation that absorbs most. The sphere's plasmon needs ε₁ near −3.5 and a small ε₂.", "From 3.79 eV to 4.69 eV, ε₁ is negative for one polarisation and positive for another, and that is the widest of several such stretches. But to count as hyperbolic it has to be larger in size than ε₂ in both, and no such range is 0.05 eV wide. Within that stretch it comes nearest at 4.16 eV, where ε is −0.99 + 7.3i across c and 0.97 + 6.3i along c."]}, "run_times": {"this_property": ["r²SCAN single point with independent-particle optics (5 atoms, 768 k-points, 384-point k-mesh for the optics, 80 bands, k·p interpolation between the k-points): 39 s on 4 vCPUs (AMD EPYC)."]}}